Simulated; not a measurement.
{"material": "amorphous SiO₂/largely crystalline HfO₂ with an oxide layer of 50% Pr and 50% Ti, at 3.6×10¹⁴ cations/cm²", "family": "thinner and thicker dipole layers between amorphous silica and largely crystalline hafnia", "design": {"dopant": "Pr", "codopant": "Ti", "share": 50, "cations": 4}, "added_cations_1e14_per_cm2": {"Pr": 1.81, "Ti": 1.81}, "method": "Learned potentials made this structure. NEP89 quenched the two films, and PET-MAD relaxed them, and then, with every mass set to 25 u, melted the middle of the stack at 5000 K, held it at 3200 K for 4.5 ps, cooled it to 1400 K in 9 ps and then to 100 K, and relaxed it. r²SCAN in our DFT code at 500 eV (PAW, Γ point, dipole correction) then relaxed it for up to 12 steps, towards 0.12 eV/Å. Atoms tagged 0 stayed where the potentials put them, and those tagged 2 moved as one body. The undoped stacks' and crystalline oxides' values were calculated beforehand in our DFT code, with the same PAW files. A threshold shift is the vacuum step of a blank, which is the same stack with a layer of HfO₂, less this stack's. The learned potential is poor for open 4f shells, so it melted La in place of Pr, and only the DFT relaxation tells the two apart. There Pr is trivalent, with its 4f electrons held in the core, so their levels are left out of the gap. The blank's layer has as many cations as this one. What HSE06 adds to the blank is taken from a blank with eight. No cell was tested for whether bonds still join the silica to the hafnia.", "check_against_measurements": "At this dose the method failed its check. With La, Al and Y, mean shifts from the blank were 0.165 V off, where predicting no shift gives 0.166, though the three came out in the measured order. From the stack with no layer, which wasn't the check's zero, they were 0.05 V off. The measured values were interpolated or scaled from other doses, and the other elements and quantities are unchecked at this one. No measured shift was compared for Pr. Measured with Ti alone, in other stacks: about +0.25 V for 1 nm of its oxide (Maeng et al., Applied Physics Letters 96, 082905, 2010).", "limits": "There is no silicon channel, gate metal or fixed charge, and the layer was put at the interface by hand. The potentials have no explicit long-range electrostatics. PET-MAD's energies favour large dipoles more than r²SCAN's do, so it probably exaggerates differences between layers. The slab's free faces can set its gap. The melt's height is fixed by an assumed volume for each oxide, which the added thickness mostly repeats.", "note": "This is one small glass. Its step scatters from glass to glass by 0.6 to 1.2 V, depending on the layer, so only the mean of many is a prediction. A state's shares are as our DFT code divides it among the atoms, and another division would give other shares.", "caution": "Some of these results are doubtful; see the notes after them.", "zero_of_the_shifts": "The blank only adds HfO₂ to HfO₂, which should shift nothing, yet its vacuum step lies 0.21 ± 0.05 V from that of the stack with no layer, for an unknown cause. So the zero of these shifts is unsure by about that much, and those from the blank were mostly more negative than the measured ones.", "threshold_shift_of_all_cells_V": {"mean": -0.266, "standard_error": 0.067, "cells": 128, "mean_from_the_stack_with_no_layer": -0.053}, "r2SCAN": {"vacuum_step_hafnia_less_silica_eV": -0.707, "slab_gap_eV": 3.377, "highest_filled_state_shares": {"O": 0.94, "Si": 0.0, "Hf": 0.06, "Pr": 0.0, "Ti": 0.0}, "lowest_empty_state_shares": {"O": 0.2, "Si": 0.01, "Hf": 0.03, "Pr": 0.0, "Ti": 0.76}, "threshold_shift_V": -0.74, "largest_force_left_eV_per_angstrom": 0.057, "dopants": {"Pr": {"effective_coordination_number": 5.85, "oxygen_bond_angstrom": 2.436, "share_of_its_oxygens_on_Si": 0.0, "share_of_its_oxygens_on_Hf": 1.0}, "Ti": {"effective_coordination_number": 4.2, "oxygen_bond_angstrom": 1.838, "share_of_its_oxygens_on_Si": 0.33, "share_of_its_oxygens_on_Hf": 0.67}}, "Si_O_Si_bridges": 45, "oxygens_on_one_Si": 6, "O_O_bonds": 0}, "structure_from_the_learned_potentials": {"cell_angstrom": [10.5, 10.5, 28.0], "elements": "O Si O O O O Si O O O Si O O Si O O Si Si Si O O Si O O O Si Si O Si O O O Si O O Si Si O O Si O Si O Si O O O O Si Si O O Si O O Si O O Si O O O O O O O Si O O O Si O O O Hf O O O O O Hf O O Hf O O Hf O O O Hf O O O Hf O O O Hf O Hf O O O O O O O O O O O Hf O O Hf Hf Hf O O Hf O O Hf Hf Hf Hf Hf Hf Hf O O O Hf Hf Hf O O O O O O Hf O Pr Ti O O Pr O O O O O Ti", "tags": "01001000101100110111010010110011010010011000100000010010000101110110111111221222111211221221211221211122211212222211212222212122211111112111121211111111111", "positions_angstrom": [[7.891, 5.193, 6.49], [9.275, 1.934, 10.558], [6.822, 0.282, 8.22], [1.609, 0.13, 8.171], [1.853, 1.294, 10.468], [0.536, 1.276, 6.049], [8.693, 3.921, 7.154], [8.406, 7.182, 8.192], [3.613, 9.013, 12.183], [0.491, 7.145, 8.084], [8.865, 4.851, 10.204], [7.776, 1.724, 10.036], [2.058, 3.404, 5.54], [9.74, 7.282, 9.13], [9.934, 6.086, 10.225], [6.83, 8.477, 10.016], [4.563, 2.6, 8.429], [2.281, 8.159, 11.69], [3.653, 3.93, 10.957], [9.311, 3.511, 11.089], [5.439, 8.671, 7.923], [9.884, 9.468, 11.34], [3.94, 5.146, 5.402], [1.858, 6.798, 5.811], [2.999, 5.077, 10.026], [4.308, 0.776, 6.1], [6.451, 6.958, 10.543], [0.948, 9.138, 11.694], [6.03, 9.64, 9.074], [7.02, 7.79, 6.017], [6.149, 10.013, 12.578], [3.9, 1.006, 12.302], [7.302, 1.797, 8.486], [9.705, 8.741, 9.885], [4.41, 7.724, 5.656], [0.564, 7.515, 6.488], [7.572, 9.609, 13.351], [9.622, 7.086, 5.86], [4.414, 2.258, 5.352], [2.393, 1.645, 11.982], [9.707, 0.659, 11.515], [1.221, 1.483, 8.973], [6.127, 2.892, 8.527], [3.434, 6.524, 6.138], [4.911, 4.448, 11.821], [3.928, 3.719, 7.474], [5.436, 10.142, 5.743], [4.317, 1.161, 7.692], [8.194, 6.815, 6.611], [3.628, 3.622, 5.885], [8.135, 2.38, 7.202], [2.662, 7.591, 10.203], [0.884, 2.815, 6.47], [3.536, 6.479, 7.747], [10.14, 1.674, 9.226], [1.424, 10.497, 6.549], [8.848, 4.271, 8.715], [2.868, 0.084, 5.812], [5.616, 8.594, 6.307], [7.273, 5.297, 14.287], [0.703, 9.109, 6.23], [6.156, 6.932, 12.139], [2.575, 3.263, 11.98], [5.007, 10.262, 10.189], [10.112, 3.799, 6.381], [4.023, 2.715, 9.93], [3.548, 6.461, 9.377], [1.507, 2.741, 7.986], [7.471, 5.641, 10.48], [8.701, 8.945, 12.316], [4.734, 10.17, 11.807], [5.112, 6.561, 9.746], [8.109, 6.065, 16.613], [6.797, 8.227, 17.297], [10.101, 0.684, 21.119], [8.353, 10.068, 20.832], [8.285, 0.418, 13.971], [6.601, 9.746, 22.644], [8.352, 7.344, 20.64], [8.349, 2.094, 20.633], [4.444, 1.859, 15.467], [3.211, 6.289, 18.928], [5.753, 1.727, 16.876], [4.85, 8.598, 22.221], [0.094, 1.446, 16.189], [2.667, 1.291, 16.074], [1.35, 8.6, 22.225], [1.349, 4.822, 20.835], [7.982, 0.36, 17.046], [4.85, 10.069, 20.83], [8.35, 3.345, 22.219], [6.375, 0.741, 18.987], [8.351, 4.819, 20.832], [2.091, 7.328, 15.858], [8.368, 6.928, 18.426], [3.102, 2.053, 22.588], [3.105, 7.304, 22.597], [2.282, 4.776, 14.819], [6.6, 5.933, 21.124], [4.4, 9.076, 17.935], [10.131, 1.225, 14.219], [6.694, 3.369, 18.853], [4.848, 4.821, 20.833], [6.597, 7.305, 22.592], [6.599, 2.053, 22.586], [9.473, 3.054, 14.124], [0.08, 9.691, 15.014], [4.846, 7.346, 20.637], [3.908, 3.46, 17.119], [4.848, 2.095, 20.632], [10.097, 2.052, 22.591], [1.35, 10.07, 20.832], [3.1, 0.684, 21.118], [1.347, 7.348, 20.642], [4.884, 10.363, 15.401], [8.861, 4.448, 15.366], [8.352, 8.598, 22.223], [6.653, 6.969, 15.582], [3.099, 9.746, 22.645], [1.347, 2.097, 20.635], [4.849, 3.345, 22.218], [10.102, 9.744, 22.648], [10.098, 7.302, 22.601], [4.0, 4.911, 15.742], [10.1, 5.935, 21.126], [9.802, 10.091, 16.84], [1.348, 3.348, 22.221], [6.602, 0.682, 21.117], [3.099, 5.936, 21.125], [4.999, 2.503, 18.622], [10.049, 6.03, 18.973], [10.266, 5.804, 14.972], [9.588, 8.427, 17.894], [8.14, 2.048, 18.353], [5.973, 10.12, 17.189], [4.912, 7.262, 18.531], [6.599, 4.494, 22.646], [4.926, 3.612, 14.563], [5.103, 6.244, 16.788], [1.385, 9.841, 17.467], [4.886, 6.337, 14.355], [10.1, 4.493, 22.648], [1.544, 1.255, 17.849], [3.098, 4.494, 22.648], [2.447, 9.568, 15.155], [1.409, 6.285, 14.51], [8.728, 3.339, 17.0], [10.084, 1.003, 18.726], [1.291, 7.434, 18.258], [1.444, 1.166, 13.205], [3.212, 1.222, 18.917], [7.226, 8.514, 14.497], [6.584, 6.248, 19.088], [1.962, 7.133, 12.906], [5.784, 5.418, 13.111]]}, "structure_after_r2SCAN": {"cell_angstrom": [10.5, 10.5, 28.0], "elements": "O Si O O O O Si O O O Si O O Si O O Si Si Si O O Si O O O Si Si O Si O O O Si O O Si Si O O Si O Si O Si O O O O Si Si O O Si O O Si O O Si O O O O O O O Si O O O Si O O O Hf O O O O O Hf O O Hf O O Hf O O O Hf O O O Hf O O O Hf O Hf O O O O O O O O O O O Hf O O Hf Hf Hf O O Hf O O Hf Hf Hf Hf Hf Hf Hf O O O Hf Hf Hf O O O O O O Hf O Pr Ti O O Pr O O O O O Ti", "tags": "01001000101100110111010010110011010010011000100000010010000101110110111111221222111211221221211221211122211212222211212222212122211111112111121211111111111", "positions_angstrom": [[7.891, 5.193, 6.49], [9.282, 1.961, 10.535], [6.822, 0.282, 8.22], [1.609, 0.13, 8.171], [1.873, 1.323, 10.442], [0.536, 1.276, 6.049], [8.693, 3.921, 7.154], [8.406, 7.182, 8.192], [3.606, 9.174, 12.16], [0.491, 7.145, 8.084], [8.862, 4.871, 10.198], [7.783, 1.73, 10.031], [2.058, 3.404, 5.54], [9.74, 7.282, 9.13], [9.947, 6.09, 10.219], [6.832, 8.505, 10.011], [4.563, 2.6, 8.429], [2.328, 8.284, 11.6], [3.625, 4.024, 10.877], [9.316, 3.529, 11.064], [5.439, 8.671, 7.923], [9.9, 9.507, 11.32], [3.94, 5.146, 5.402], [1.858, 6.798, 5.811], [2.943, 5.192, 10.005], [4.308, 0.776, 6.1], [6.446, 6.982, 10.544], [0.971, 9.212, 11.634], [6.03, 9.64, 9.074], [7.02, 7.79, 6.017], [6.201, 10.168, 12.418], [3.974, 1.183, 12.2], [7.302, 1.797, 8.486], [9.695, 8.741, 9.885], [4.41, 7.724, 5.656], [0.564, 7.515, 6.488], [7.581, 9.826, 13.254], [9.622, 7.086, 5.86], [4.414, 2.258, 5.352], [2.44, 1.753, 11.91], [9.757, 0.699, 11.482], [1.221, 1.483, 8.973], [6.127, 2.892, 8.527], [3.434, 6.524, 6.138], [4.934, 4.504, 11.661], [3.928, 3.719, 7.474], [5.436, 10.142, 5.743], [4.317, 1.161, 7.692], [8.194, 6.815, 6.611], [3.628, 3.622, 5.885], [8.135, 2.38, 7.202], [2.747, 7.755, 10.111], [0.884, 2.815, 6.47], [3.536, 6.479, 7.747], [10.137, 1.678, 9.2], [1.424, 10.497, 6.549], [8.848, 4.271, 8.715], [2.868, 0.084, 5.812], [5.616, 8.594, 6.307], [7.181, 5.405, 14.121], [0.703, 9.109, 6.23], [6.117, 6.993, 12.117], [2.553, 3.372, 11.905], [4.971, 10.303, 10.122], [10.112, 3.799, 6.381], [3.974, 2.773, 9.893], [3.568, 6.541, 9.359], [1.507, 2.741, 7.986], [7.484, 5.682, 10.463], [8.705, 9.028, 12.313], [4.745, 10.299, 11.745], [5.138, 6.573, 9.701], [8.099, 6.279, 16.324], [6.74, 8.438, 17.11], [10.064, 0.886, 20.763], [8.316, 10.27, 20.476], [8.31, 0.652, 13.792], [6.564, 9.948, 22.288], [8.315, 7.546, 20.284], [8.312, 2.296, 20.277], [4.269, 2.171, 15.118], [3.211, 6.524, 18.551], [5.65, 1.947, 16.458], [4.813, 8.8, 21.865], [0.105, 1.638, 16.02], [2.643, 1.445, 15.923], [1.312, 8.802, 21.869], [1.312, 5.023, 20.479], [7.971, 0.584, 16.669], [4.813, 10.271, 20.473], [8.313, 3.547, 21.863], [6.309, 0.904, 18.563], [8.314, 5.021, 20.476], [2.259, 7.158, 15.684], [8.321, 7.122, 18.139], [3.064, 2.255, 22.232], [3.068, 7.506, 22.241], [2.143, 4.795, 14.529], [6.563, 6.135, 20.767], [4.291, 9.243, 17.172], [10.204, 1.386, 14.058], [6.632, 3.529, 18.503], [4.811, 5.022, 20.477], [6.56, 7.507, 22.236], [6.562, 2.255, 22.23], [9.549, 3.229, 13.931], [0.138, 9.862, 14.84], [4.809, 7.547, 20.281], [3.787, 3.696, 16.84], [4.811, 2.296, 20.276], [10.06, 2.254, 22.235], [1.313, 10.272, 20.476], [3.063, 0.886, 20.761], [1.31, 7.549, 20.286], [4.812, 10.703, 14.914], [8.829, 4.617, 15.109], [8.315, 8.799, 21.867], [6.607, 7.132, 15.351], [3.062, 9.948, 22.289], [1.31, 2.299, 20.279], [4.812, 3.547, 21.862], [10.065, 9.946, 22.292], [10.06, 7.504, 22.245], [3.765, 5.288, 15.626], [10.063, 6.137, 20.77], [9.796, 10.258, 16.607], [1.311, 3.549, 21.865], [6.565, 0.884, 20.761], [3.062, 6.137, 20.769], [4.941, 2.663, 18.258], [10.014, 6.183, 18.629], [10.174, 6.04, 14.7], [9.544, 8.607, 17.633], [8.089, 2.233, 18.046], [6.012, 10.356, 16.637], [4.901, 7.559, 18.193], [6.562, 4.695, 22.29], [4.761, 4.01, 14.359], [5.16, 6.389, 16.586], [1.362, 9.988, 17.306], [4.78, 6.591, 14.211], [10.062, 4.694, 22.292], [1.484, 1.442, 17.666], [3.061, 4.695, 22.292], [2.671, 9.656, 15.246], [1.357, 6.332, 14.251], [8.737, 3.542, 16.746], [10.009, 1.146, 18.476], [1.217, 7.577, 17.941], [1.536, 1.284, 13.145], [3.211, 1.36, 18.621], [7.12, 8.888, 14.51], [6.522, 6.455, 18.76], [2.029, 7.146, 12.696], [5.613, 5.454, 13.08]]}, "notes_on_the_results": {"known_limit": "Where our DFT code holds a lanthanide's 4f shell in the core, it uses pslibrary's PAW files with an added f projector. That projector was set by agreement with VASP, so a repeat in VASP isn't wholly independent. "}, "run_times": ["melt and quench of 2 cells with the learned potential PET-MAD, 64 runs (155 atoms): 2,982 to 7,378 s each on 4 vCPUs (AMD EPYC, Intel Xeon).", "r²SCAN relaxation in our DFT code, 128 runs (155 atoms): 131 to 1,157 s each on 16 vCPUs (AMD EPYC, Intel Xeon).", "HSE06 single point in our DFT code, 4 runs (155 atoms): 582 to 663 s each on 16 vCPUs (AMD EPYC)."]}